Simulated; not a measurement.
{"formula": "Rb3SbCl6", "space_group": "P2_1/c", "property": "electric field gradients and quadrupole couplings", "method": {"name": "r²SCAN+rVV10", "program": "dft", "known_error": "In our tests on 74 crystals, 83 quadrupole couplings of various elements lay typically 10% from the measured ones, and within 25% four times in five, though small ones can be far off."}, "notes": ["The gradients are for atoms at rest. Vzz is the tensor's principal value of largest size. A coupling is the size of eQVzz/h, for the isotope's tabulated quadrupole moment Q (Stone, IAEA, INDC(NDS)-0833, 2021). A site's number counts its element's sites in the structure's order.", "Spin–orbit coupling is left out, which can move the gradients at and beside Sb. In our tests it moved some heavy elements' by next to nothing, and Bi's in Bi₂Se₃ by over half.", "The remaining notes are on the crystal's structure and ground state.", "The gap of a halide in r²SCAN+rVV10 is typically 25 to 35% too narrow, by our tests.", "With spin–orbit coupling a gap in r²SCAN+rVV10 is usually too narrow, so it needn't be nearer the real one than the gap without."], "caution": "Some of these results are doubtful; see the notes after them.", "values": {"sites": {"Rb1": {"Vzz_1e21_V_per_m2": 1.94, "asymmetry": 0.55, "isotope": "87Rb", "quadrupole_coupling_size_MHz": 6.27, "highest_NQR_line_MHz": 3.28}, "Rb2": {"Vzz_1e21_V_per_m2": -2.19, "asymmetry": 0.99, "isotope": "87Rb", "quadrupole_coupling_size_MHz": 7.07, "highest_NQR_line_MHz": 4.08}, "Sb": {"Vzz_1e21_V_per_m2": 1.25, "asymmetry": 0.87, "isotope": "121Sb", "quadrupole_coupling_size_MHz": 16.5, "highest_NQR_line_MHz": 4.45}, "Cl1": {"Vzz_1e21_V_per_m2": 9.73, "asymmetry": 0.09, "Vzz_axis": "towards a neighbouring Sb", "isotope": "35Cl", "quadrupole_coupling_size_MHz": 19.2, "highest_NQR_line_MHz": 9.62}, "Cl2": {"Vzz_1e21_V_per_m2": 10.4, "asymmetry": 0.15, "Vzz_axis": "towards a neighbouring Sb", "isotope": "35Cl", "quadrupole_coupling_size_MHz": 20.5, "highest_NQR_line_MHz": 10.3}, "Cl3": {"Vzz_1e21_V_per_m2": 9.94, "asymmetry": 0.12, "Vzz_axis": "towards a neighbouring Sb", "isotope": "35Cl", "quadrupole_coupling_size_MHz": 19.6, "highest_NQR_line_MHz": 9.84}}}, "structure": {"cell": {"a": 7.469, "b": 8.212, "c": 12.934, "beta": 123.26}, "sites": [["Rb", "2a", 0, 0, 0], ["Rb", "4e", 0.2128, 0.0837, 0.747], ["Sb", "2d", 0.5, 0, 0.5], ["Cl", "4e", 0.1559, 0.168, 0.4486], ["Cl", "4e", 0.2733, 0.7237, 0.4297], ["Cl", "4e", 0.3999, 0.0517, 0.2719]], "relaxed_in": "r²SCAN+rVV10", "starting_structure": "a calculated one from the Alexandria database"}, "ground_state": {"method": "r²SCAN+rVV10", "program": "dft", "energy_above_hull_meV_per_atom": 22, "magnetic_order": "none"}, "notes_on_the_results": {"notes": ["By Löwdin's projections, Cl1's p orbital along the axis of Vzz holds 1.73 electrons, and the two across it 1.94 each on average; Cl2's p orbital along the axis of Vzz holds 1.73 electrons, and the two across it 1.95 each on average; Cl3's p orbital along the axis of Vzz holds 1.73 electrons, and the two across it 1.94 each on average. These counts move charge from anions to cations, so they compare only between sites with like neighbours, and to about 0.03 electron. In our tests such counts followed large changes of a gradient, but not always those of about 10%.", "Where the asymmetry is near 1, Vzz's sign and axis say little.", "The remaining notes are on the crystal's structure and ground state.", "The crystal lies 22 meV per atom above another structure of this formula, one built by analogy with a form of Rb₃SmCl₆, in space group C2/c."]}, "run_times": {"this_property": ["r²SCAN+rVV10 single point with electric field gradients (20 atoms, 60 k-points): 11 s on 16 vCPUs (Intel Xeon).", "r²SCAN+rVV10 single point (20 atoms, 60 k-points): 24 s on 16 vCPUs (Intel Xeon).", "Together these used 9.3 vCPU-minutes."]}}